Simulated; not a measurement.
{"formula": "KCu2H3", "space_group": "Cmcm", "property": "refractive index and optical absorption", "method": {"name": "r²SCAN by independent particles, moved to HSE06's gap, without excitons, local fields, phonons or spin–orbit coupling", "program": "our DFT code", "known_error": "In our tests on 54 crystals with direct gaps over 1.2 eV, it missed the refractive index measured below the gap by 3% on average, while Abbe numbers were about a quarter too high, and absorption near the edge was often only half the measured."}, "notes": ["The onsets share the error of HSE06's gap. In our tests on 80 compounds of Cu or Ag, HSE06 missed the measured gap by 0.35 eV on average, and was usually too narrow.", "Coordinates of k are in the reciprocal axes of the conventional cell.", "The remaining notes are on the crystal's structure and ground state.", "The gap in r²SCAN is typically 20 to 30% too narrow, by our tests."], "values": {"refractive_index_at_long_wavelengths": 2.12, "electronic_permittivity": 4.51, "refractive_index_at_589_nm": 2.31, "refractive_index_at_589_nm_by_polarisation": {"along a": 2.28, "along b": 1.98, "along c": 2.64}, "birefringence_at_long_wavelengths": 0.476, "birefringence_at_589_nm": 0.659, "abbe_number": 6.5, "onset_of_direct_absorption_at_1_per_μm_eV": 3.0, "onset_above_band_gap_eV": 0.34, "onset_of_direct_absorption_at_10_per_μm_eV": 3.18, "direct_absorption_at_589_nm_per_μm": 0, "efficiency_of_an_ideal_solar_cell_0.5_μm_thick_by_direct_absorption_percent": 3.9}, "structure": {"cell": {"a": 7.655, "b": 9.687, "c": 4.672}, "sites": [["K", "4c", 0, 0.1868, 0.25], ["Cu", "8e", 0.3398, 0, 0], ["H", "4c", 0, 0.5761, 0.25], ["H", "8g", 0.2269, 0.9161, 0.25]], "relaxed_in": "r²SCAN", "starting_structure": "a calculated one, made by putting other elements into a structure from the Materials Project or the Crystallography Open Database and relaxing it with the learned potential PET-OMat"}, "ground_state": {"method": "r²SCAN", "program": "our DFT code", "energy_above_hull_meV_per_atom": 44, "magnetic_order": "none"}, "repeats": [{"of": "an absorption spectrum", "report": ["Optical spectrum by independent particles, in VASP with r²SCAN, on the structure that r²SCAN relaxed in our DFT code, without excitons, local fields, phonons or spin–orbit coupling. It takes from our DFT code what the highest bands add to ε₁. VASP's own direct gap at our DFT code's k-point is 2.16 eV, against 2.15 in our DFT code. VASP's spectrum is moved to the first run's gaps in HSE06, which weren't repeated here. VASP's usual k-meshes left some of the spectrum's values unsettled, so they are all from a denser run.", "It gives: Kane energy of the transition across the least direct gap, 2.15 eV; photon energy at which absorption reaches 1 per μm, 3.03 eV; height of the onset of absorption above the band gap, 0.37 eV; absorption coefficient at 589 nm, 0.00 per μm; spread of the onset of absorption between polarisations, 0.17 eV; refractive index at 589 nm, 2.31; birefringence at 589 nm, 0.649; electronic permittivity by independent particles, 4.52; Abbe number, 6.7; long-wave birefringence by independent particles, 0.471; limiting solar efficiency of a film 500 nm thick, 3.7%."]}], "notes_on_the_results": {"notes": ["Every transition is moved up by 0.85 eV, which makes the least direct gap 3.00 eV, as in HSE06. The band gap in HSE06 is 2.66 eV, and without phonons nothing is absorbed between the two.", "The transition across r²SCAN's least direct gap, at the zone-boundary point k = (0, 1, 0.5), is allowed: its Kane energy 2|p|²/m is 2.15 eV, as a mean over polarisations (0.00 along a, 0.15 along b and 6.3 along c). Several states lie at each end, and the Kane energy is summed over those at one end.", "Some polarisation reaches 1 per μm at 3.00 eV, and at 3.18 eV all of them do, a spread of 0.17 eV. By axis, it is first reached at 3.16 eV along a, 3.18 eV along b and 3.00 eV along c.", "Up to 10 eV, the mean ε₂, smoothed by 0.1 eV, has peaks of 7.0 at 3.7 eV, 4.0 at 6.0 eV and 3.5 at 9.1 eV.", "Sunlight (AM1.5G) offers 4.4 mA/cm² above the band gap of 2.66 eV, of which a film 500 nm thick on a mirror, with no reflection at its front, absorbs 1.8 by direct transitions. With only the radiative loss of a perfect absorber with that gap, a film's efficiency would be 3.9%. With so indirect a gap a real film also absorbs with a phonon's help, as silicon does, and could be far more efficient."]}, "run_times": {"this_property": ["Our DFT code, HSE06 single point with band energies (12 atoms, 54 k-points, bands at 7 k-points): 23 s on 16 vCPUs (Intel Xeon).", "Our DFT code, r²SCAN single point with independent-particle optics (12 atoms, 90 k-points, 88 bands, k·p interpolation between the k-points): 76 s on 4 vCPUs (Intel Xeon).", "Our DFT code, r²SCAN single point with independent-particle optics (12 atoms, 90 k-points, 1 k-point for the optics, 18 empty bands): 15 s on 4 vCPUs (Intel Xeon).", "Together these used 12 vCPU-minutes."]}}